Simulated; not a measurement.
{"formula": "K2PbF4", "space_group": "Pbam", "property": "spin–orbit splittings at the band edges", "method": {"name": "r²SCAN with spin–orbit coupling", "program": "dft", "known_error": "In our tests on 11 semiconductors with no atom heavier than tellurium, r²SCAN's split-off energies were typically 5% under the measured ones (in Carrier and Wei, arXiv:cond-mat/0403409), while its gaps are usually too narrow, and its spin splittings have had only one test against measurement (Sakano et al., arXiv:1205.3005)."}, "notes": ["The bands, and so the gap, were made self-consistent with spin–orbit coupling, with no atom moved.", "The crystal has an inversion, which with time reversal keeps every level twofold, so no band's spins are split.", "Coordinates of k are in the reciprocal axes of the conventional cell.", "The remaining notes are on the crystal's structure and ground state.", "Without spin–orbit coupling, the gap in r²SCAN of a halide of Tl or Pb is typically about 10% too narrow.", "With spin–orbit coupling a gap in r²SCAN is usually too narrow, so it needn't be nearer the real one than the gap without."], "values": {"r²SCAN_gap_without_the_coupling_eV": 4.22, "r²SCAN_gap_with_the_coupling_eV": 3.9, "valence_top_at": "near k = (0.33, 0, 0.5)", "conduction_bottom_at": "zone-boundary point k = (0.5, 0.5, 0)", "valence_spin_splitting_meV": 0, "valence_spin_splitting_coefficient_α_eV_Å": 0, "conduction_spin_splitting_meV": 0, "conduction_spin_splitting_coefficient_α_eV_Å": 0}, "structure": {"cell": {"a": 6.491, "b": 10.752, "c": 3.853}, "sites": [["K", "4g", 0.0642, 0.3168, 0], ["Pb", "2b", 0, 0, 0.5], ["F", "4g", 0.2309, 0.0433, 0], ["F", "4h", 0.1539, 0.7953, 0.5]], "relaxed_in": "r²SCAN", "starting_structure": "a calculated one from the Alexandria database"}, "ground_state": {"method": "r²SCAN", "program": "dft", "energy_above_hull_meV_per_atom": 14, "magnetic_order": "none"}, "notes_on_the_results": {"notes": ["Without the coupling, neither edge is a threefold level that lies clear of the other bands, so no split-off energy is given."]}, "run_times": {"this_property": ["r²SCAN+SOC single point with band energies (14 atoms, 36 k-points, with a search for the band edges over many further k-points): 11 s on 16 vCPUs (Intel Xeon)."]}}